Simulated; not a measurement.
{"property": "migration barrier, by several methods", "host": "ZnS", "host_structure": "zinc-blende", "defect": "interstitial Be", "charge": 2, "unpaired_electrons": 0, "definition": "The highest point of the lowest path that was found on which the guest can travel without end in at least one direction, counted from the defect's lowest form (a form is a relaxed local minimum), at a fixed charge and spin. As for diffusion in equilibrium, the path needn't pass through that form, though a guest that starts there has to get out of it first. The guest may take a host atom's site while that atom stays beside it (within 3.3 Å for the lowest form, unless the path has a lower one, and about 4.7 Å on the way, or 0.3 Å more in the larger cell). It leaves out the energy to form the defect, and any trapping at others. That path is r²SCAN's, for travel in all three dimensions. Only this charge was tried. It needn't be the stable one at a given Fermi level.", "in_every_method": "The structures are r²SCAN's, in fixed supercells on the host's r²SCAN lattice, and the other methods' values are at those. A method shares the doubts of those that it builds on. There is no zero-point, thermal or spin–orbit term, and the two functionals have no added dispersion term. The values are for supercells with no spin polarisation, and a state with opposite moments on two parts of the defect can be lower. A charged cell has a uniform background, and no correction, which would nearly cancel in a barrier.", "check_against_measurements": "Only the two functionals were set against measurements of anything like this defect. The search can miss a lower form or path, which no later method would mend, and a measured barrier can include trapping or be along a harder direction.", "methods": [{"method": "r²SCAN", "program": "dft", "how": "Plane-wave PAW DFT, on the host's r²SCAN lattice, with the supercell fixed and all atoms free. Forms were relaxed from many starts and joined by climbing-image elastic bands, in r²SCAN at 420 eV, in 64 sites with 2×2×2 k-points. The search then went on from its low forms and hops in 216 sites with one mean-value k-point. In all it took 65 relaxations and 51 bands in r²SCAN. r²SCAN's barrier is from single points on the deciding structures, at 520 eV with 2×2×2 k-points. Those runs were made earlier, and aren't among the times below.", "known_error": "It missed 10 loosely measured barriers of interstitials, most in nitrides, by 0.43 eV on average (at worst 1.15 too low).", "barrier_eV": 1.29}, {"method": "HSE06", "program": "dft", "how": "r²SCAN's value, plus the change from r²SCAN to HSE06 in self-consistent single points, in 64 sites at 520 eV with 2×2×2 k-points.", "known_error": "With its own structures it did about as well as r²SCAN on those.", "barrier_eV": 1.39}, {"method": "RPA+ on r²SCAN's orbitals", "program": "dft", "how": "r²SCAN's value, plus the change from r²SCAN to exact exchange with random-phase correlation and a local short-range correction, evaluated once on r²SCAN's orbitals. That is for the whole cell of 64 sites at 500 eV, without the cores' correlation, at the one k-point (½, ½, 0).", "known_error": "It wasn't checked on this sort of defect, and was no nearer than r²SCAN to other guests' measured barriers. Another k-point moved its change by up to 0.24 eV in a test with a small gap, and by 0.03 or less in four others.", "barrier_eV": 1.37, "each_run_with_its_scf": ["23.0 minutes on 32 vCPUs, with 18 GiB", "15.6 minutes on 32 vCPUs, with 18 GiB"]}, {"method": "RPA+ on HSE06's orbitals", "program": "dft", "how": "HSE06's value, plus the change from HSE06 to exact exchange with random-phase correlation and a local short-range correction, evaluated once on HSE06's orbitals. That is for the whole cell of 64 sites at 500 eV, without the cores' correlation, at the one k-point (½, ½, 0).", "known_error": "It wasn't checked on this sort of defect, and was no nearer than r²SCAN to other guests' measured barriers. Other k-points moved its change by up to 0.05 eV in five hops in Si and Ge.", "barrier_eV": 1.38, "each_run_with_its_scf": ["18.2 minutes on 32 vCPUs, with 24 GiB", "21.5 minutes on 32 vCPUs, with 24 GiB"]}, {"method": "CCSD(T) embedded in RPA+", "program": "dft", "how": "The value in RPA+ on HSE06's orbitals, plus the change when coupled cluster with singles, doubles and perturbative triples replaces it for 58 electrons on and around 1 Be, 1 Zn and 6 S, in the same cell and at the same k-point. It keeps about 8 to 11 virtual natural orbitals for each occupied one, with an MP2 correction for more. The rest of the crystal stays in RPA+.", "known_error": "It wasn't checked on this sort of defect, and was no nearer than r²SCAN to other guests' measured barriers. A larger region or more virtual orbitals moved it by up to 0.03 eV in five simple closed-shell hops.", "barrier_eV": 1.41, "each_run_with_its_scf_and_rpa": ["46.1 minutes on 32 vCPUs, with 39 GiB", "46.8 minutes on 32 vCPUs, with 39 GiB"]}], "warnings_in_those_runs": {"correlation_precision": "With these settings, the correlated method runs partly below double precision."}, "structures": {"about": "r²SCAN's places in the smaller cell, in Å, of the atoms near the change, at the minimum and then at the saddle, where like atoms are paired by nearness. The saddle needn't lie beside the minimum, so the arrows needn't show a single hop, and an atom's periodic image may be nearer to the guest than the place that is shown. A star marks CCSD(T)'s region.", "unit_cell_ang": [[5.389, 0.0, 0.0], [0.0, 5.389, 0.0], [0.0, 0.0, 5.389]], "supercell_ang": [[0.0, -10.778, 0.0], [-10.778, 0.0, 0.0], [0.0, 0.0, -10.778]], "atoms": ["Be* 0.00 0.00 0.00 → 1.47 -0.52 -0.64", "Zn* 2.85 0.01 0.01 → 3.44 -0.24 0.61", "S* 1.25 1.26 -1.26 → 1.30 1.30 -1.36", "S* 1.25 -1.26 1.27 → 1.37 -1.27 1.24", "S* 4.06 1.37 1.37 → 4.24 1.53 1.56", "S* -1.26 -1.26 -1.26 → -1.31 -1.34 -1.35", "S* -1.27 1.26 1.26 → -1.39 1.35 1.35", "S* 4.05 -1.37 -1.36 → 3.90 -1.32 -1.32", "Zn -0.01 0.00 -2.86 → -0.08 0.02 -2.83", "Zn 0.00 -2.85 0.01 → -0.09 -2.86 -0.07", "Zn -0.01 0.00 2.85 → -0.06 0.07 2.72", "Zn -0.01 2.86 0.00 → -0.07 2.70 0.03", "Zn -2.86 0.00 0.00 → -2.71 -0.01 0.00", "Zn 5.38 0.00 2.70 → 5.53 0.01 2.83", "Zn 5.38 -2.70 0.00 → 5.39 -2.74 0.00", "Zn 2.69 -2.71 -2.71 → 2.60 -2.78 -2.76"]}, "run_times": ["r²SCAN single point, in the DFT code, 2 runs (65 atoms): 13 to 19 s each on 16 vCPUs (AMD EPYC).", "HSE06 single point, in the DFT code, 2 runs (65 atoms): 103 to 117 s each on 16 vCPUs (AMD EPYC).", "RPA+ single point on r²SCAN's orbitals, in the DFT code, 2 runs (65 atoms): 940 to 1,382 s each on 32 vCPUs (AMD EPYC).", "RPA+ single point on HSE06's orbitals, in the DFT code, 2 runs (65 atoms): 1,097 to 1,292 s each on 32 vCPUs (AMD EPYC).", "CCSD(T) within RPA+ single point on HSE06's orbitals, in the DFT code, 2 runs (65 atoms): 2,771 to 2,811 s each on 32 vCPUs (AMD EPYC)."]}